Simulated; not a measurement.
{"formula": "Gd3MnAlS7", "space_group": "P6_3", "property": "orbital make-up of the electronic states", "method": {"name": "r²SCAN, with Löwdin's projections of the states", "program": "our DFT code", "known_error": "In our tests on 61 crystals, our DFT code and VASP agreed within 0.05 eV on a centre and 1 point on a share nine times in ten, but another choice of orbitals often changes a share by 10 to 60% of itself, and typically moves a centre by 0.1 eV, or by 0.3 for an early metal's d and 0.7 for a metal's p."}, "notes": ["Our DFT code projects the states on free atoms' orbitals, made orthogonal by Löwdin's method, and our own script averages over energy, so counts and shares are approximate.", "A shell's centre is the mean energy of the middle 80% of its filled states, over all its element's atoms, and its marks are the means around their 10% and 90% points. Its count includes its share of the bonds, so a formally empty shell has one too.", "r²SCAN puts Gd's filled 4f states about 3 eV too high, and its empty ones too low.", "Energies are from the valence-band top, and states are counted down to −12 eV, or −17 for Gd 5d, Al 3p and S 3p. A shell may have gaps between its marks, so its centre is a mean and needn't be a level. Weight in a distant band can pull a mark far out, and the centre too.", "The shares of the highest filled and the lowest empty state are means over any states that are degenerate with them. Those within 0.3 eV can differ, since a flatter band nearby can outweigh that state.", "The rest of the states lies in shells that aren't named, such as most elements' outer s, or in no orbital, as between the atoms. Most metals' empty p shells aren't projected on, so their neighbours' counts and shares take in part of that weight.", "The d shell of Gd is wide enough to take in part of the neighbours' states, so its weight in the filled states can be too high.", "These states are calculated without spin–orbit coupling, which would split Gd 4f.", "The remaining notes are on the crystal's structure and ground state.", "r²SCAN can choose the wrong magnetic order, or give one to a crystal that really has none."], "caution": "The crystal's structure or ground state is in some doubt; see the notes after the results.", "structure": {"cell": {"a": 9.764, "c": 6.155}, "sites": [["Gd", "6c", 0.1512, 0.3791, 0], ["Mn", "2a", 0, 0, 0.3169], ["Al", "2b", "1/3", "2/3", 0.423], ["S", "2b", "1/3", "2/3", 0.7856], ["S", "6c", 0.1016, 0.2407, 0.582], ["S", "6c", 0.0941, 0.5732, 0.27]], "relaxed_in": "r²SCAN", "starting_structure": "a calculated one from the Materials Project"}, "values": {"filled_shells": {"Gd 5d": {"electrons_per_atom": 1.8, "centre_eV": null, "lower_mark_eV": null, "upper_mark_eV": -1.6}, "Gd 4f": {"electrons_per_atom": 7.1, "centre_eV": -5.04, "lower_mark_eV": -5.1, "upper_mark_eV": -4.9}, "Mn 3d": {"electrons_per_atom": 5.3, "centre_eV": -2.68, "lower_mark_eV": -4.3, "upper_mark_eV": -0.5}, "Al 3p": {"electrons_per_atom": 1.6, "centre_eV": null, "lower_mark_eV": null, "upper_mark_eV": -2.3}, "S 3p": {"electrons_per_atom": 4.8, "centre_eV": -2.77, "lower_mark_eV": -4.7, "upper_mark_eV": -1.2}}, "shares_within_0.3_eV_of_the_valence_band_top_percent": {"S 3p": 55, "Mn 3d": 33, "Gd 5d": 6, "Gd 4f": 1, "the rest": 4}, "shares_within_0.3_eV_of_the_conduction_band_bottom_percent": {"Gd 4f": 80, "Gd 5d": 9, "Mn 3d": 7, "S 3p": 1, "the rest": 3}, "shares_of_the_highest_filled_state_percent": {"S 3p": 60, "Mn 3d": 30, "Gd 5d": 5, "Gd 4f": 2, "the rest": 3}, "shares_of_the_lowest_empty_state_percent": {"Gd 5d": 33, "Gd 4f": 30, "Mn 3d": 25, "S 3p": 4, "the rest": 8}}, "ground_state": {"method": "r²SCAN", "program": "our DFT code", "energy_above_hull_meV_per_atom": 2, "magnetic_order": "antiferromagnetic"}, "notes_on_the_results": {"notes": ["Part of Gd 5d lies far down, among the s bands, which pull its lower mark down to −12.5 eV, and can pull its centre too, which comes out at −4.12 eV, so neither is given as a value.", "Part of Al 3p lies far down, among the s bands, which pull its lower mark down to −12.7 eV, and can pull its centre too, which comes out at −7.05 eV, so neither is given as a value.", "The remaining notes are on the crystal's structure and ground state.", "Without a U, the gap in r²SCAN of a compound with moments on an open d shell can be several times too narrow."]}, "run_times": {"this_property": ["Our DFT code, r²SCAN single point with density of states (48 atoms, 36 k-points, 216-point k-mesh for the density of states, spin-polarised): 20 min on 16 vCPUs (AMD EPYC)."]}}